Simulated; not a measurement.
{"formula": "C9H16N2O7S", "space_group": "P2_1", "property": "orbital make-up of the electronic states", "method": {"name": "r²SCAN+rVV10, with Löwdin's projections of the states", "program": "our DFT code", "known_error": "In our tests on 61 crystals, our DFT code and VASP agreed within 0.05 eV on a centre and 1 point on a share nine times in ten, but another choice of orbitals often changes a share by 10 to 60% of itself, and typically moves a centre by 0.1 eV, or by 0.3 for an early metal's d and 0.7 for a metal's p."}, "notes": ["Our DFT code projects the states on free atoms' orbitals, made orthogonal by Löwdin's method, and our own script averages over energy, so counts and shares are approximate.", "A shell's centre is the mean energy of the middle 80% of its filled states, over all its element's atoms, and its marks are the means around their 10% and 90% points. Its count includes its share of the bonds, so a formally empty shell has one too.", "What a shell has below the lowest energy that is counted, as in the 2s bands of N, O and F, is left out, so its count can be short.", "Energies are from the valence-band top, and states are counted down to −12 eV. A shell may have gaps between its marks, so its centre is a mean and needn't be a level. Weight in a distant band can pull a mark far out, and the centre too.", "The shares of the highest filled and the lowest empty state are means over any states that are degenerate with them. Those within 0.3 eV can differ, since a flatter band nearby can outweigh that state.", "The rest of the states lies in shells that aren't named, such as most elements' outer s, or in no orbital, as between the atoms.", "The remaining notes are on the crystal's structure and ground state.", "In a crystal of molecules, the gap in r²SCAN+rVV10 was typically 35 to 45% narrower than by G₀W₀ in our tests."], "values": {"filled_shells": {"C 2p": {"electrons_per_atom": 2.6, "centre_eV": -4.87, "lower_mark_eV": -8.7, "upper_mark_eV": -1.7}, "H 1s": {"electrons_per_atom": 0.6, "centre_eV": -5.39, "lower_mark_eV": -9.3, "upper_mark_eV": -2.5}, "O 2p": {"electrons_per_atom": 4.7, "centre_eV": -3.36, "lower_mark_eV": -7.1, "upper_mark_eV": -0.9}, "N 2p": {"electrons_per_atom": 3.6, "centre_eV": -6.39, "lower_mark_eV": -9.5, "upper_mark_eV": -1.2}, "S 3p": {"electrons_per_atom": 1.4, "centre_eV": -6.33, "lower_mark_eV": -8.1, "upper_mark_eV": -4.0}}, "shares_within_0.3_eV_of_the_valence_band_top_percent": {"C 2p": 44, "O 2p": 25, "N 2p": 20, "H 1s": 7, "S 3p": 1, "the rest": 3}, "shares_within_0.3_eV_of_the_conduction_band_bottom_percent": {"C 2p": 68, "O 2p": 19, "H 1s": 9, "the rest": 4}, "shares_of_the_highest_filled_state_percent": {"C 2p": 40, "O 2p": 27, "N 2p": 22, "H 1s": 6, "S 3p": 1, "the rest": 3}, "shares_of_the_lowest_empty_state_percent": {"C 2p": 67, "O 2p": 19, "H 1s": 9, "the rest": 5}}, "structure": {"cell": {"a": 6.072, "b": 6.622, "c": 16.689, "beta": 99.79}, "sites": [["C", "2a", 0.0141, -0.0211, 0.4155], ["C", "2a", 0.0049, 0.6008, 0.6606], ["C", "2a", 0.0031, 1, 0.7775], ["C", "2a", 0.1517, 0.0412, 0.2838], ["C", "2a", 0.1475, 0.7574, 0.6787], ["C", "2a", 0.189, 0.0853, 0.843], ["C", "2a", 0.3, 0.8348, 0.6253], ["C", "2a", 0.336, 0.9139, 0.8167], ["C", "2a", 0.5118, 0.6251, 0.4093], ["H", "2a", 0.1097, 1.1082, 0.2237], ["H", "2a", -0.0642, 0.0485, 0.4624], ["H", "2a", 0.0084, 0.1963, 0.9268], ["H", "2a", 0.1141, 0.9584, 0.9494], ["H", "2a", 0.0461, 1.004, 0.0894], ["H", "2a", 0.1897, 0.946, 0.4385], ["H", "2a", 0.0667, 0.3324, 0.5996], ["H", "2a", 0.3211, 0.0892, 0.3104], ["H", "2a", 0.1584, 0.877, 0.2783], ["H", "2a", 0.2928, 0.9263, 0.1094], ["H", "2a", 0.2448, 0.233, 0.8251], ["H", "2a", 0.2788, 0.1586, 0.9665], ["H", "2a", 0.3499, 0.55, 0.399], ["H", "2a", 0.4154, 0.1181, 0.5267], ["H", "2a", 0.496, 0.7811, 0.3889], ["H", "2a", 0.494, 0.9567, 0.7985], ["O", "2a", 0.1456, 0.8956, 0.0781], ["O", "2a", 0.1934, 0.5324, 0.2451], ["O", "2a", 0.1628, 0.6789, 0.9131], ["O", "2a", 0.3422, 0.0318, 0.6395], ["O", "2a", 0.378, 0.7377, 0.5751], ["O", "2a", 0.4485, 0.2848, 0.0468], ["O", "2a", 0.4491, 0.5341, 0.8441], ["N", "2a", 0.1455, 0.0976, 0.9265], ["N", "2a", 0.1508, 0.8712, 0.7505], ["S", "2a", 0.381, 0.7076, 0.8881]], "relaxed_in": "r²SCAN+rVV10", "starting_structure": "a measured one from the Crystallography Open Database"}, "ground_state": {"method": "r²SCAN+rVV10", "program": "our DFT code", "energy_above_hull_meV_per_atom": 209, "magnetic_order": "none"}, "run_times": {"this_property": ["Our DFT code, r²SCAN+rVV10 single point with density of states (70 atoms, 60 k-points, 360-point k-mesh for the density of states): 8.6 min on 16 vCPUs (Intel Xeon)."]}}